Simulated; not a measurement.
{"material": "amorphous Al₆₆Hf₂₅La₉ oxide", "family": "amorphous high-κ oxides", "design": {"base": "Al", "second": "La", "second_percent": 9, "third": "Hf", "third_percent": 25, "fourth": null, "fourth_percent": 0, "nitrogen": 0}, "nominal_atomic_percent": {"Al": 25.14, "Hf": 9.52, "La": 3.43, "O": 61.9}, "method": "One cell of this glass, which learned potentials quenched from the melt and DFT then relaxed. One cell's values scatter about the glass's. Springs kept the hot anions from pairing. So fast a quench leaves more disorder than a real glass has, and the composition may really crystallise or unmix. VASP then calculated the cells in r²SCAN+rVV10 at one k-point, without spin. A cell counts as relaxed if no force is over 0.15 eV/Å. A learned potential proposes how the ions follow a strain or a field, and directions in which it slides are pinned. That can leave one cell's modulus a fifth too high. The moduli are Voigt's averages, an upper bound. Neighbours are counted within 1.32 times the cation's usual distance to its three nearest anions, and their means are over the cations. The mean bond length averages each kind of bond's median. The formation energy is from the elements' crystals and molecules, whose runs had their own cutoff and k-meshes, with no correction. The electrons' responses are plain r²SCAN's. The spectrum is of independent electrons on a finer mesh, with the empty bands raised by HSE06's shift. Tauc's line is fitted where α is 30,000 to 200,000 per cm, and no gap is given where it ends well below the cells' lowest transitions. The index is at 633 nm, from ε∞ in a finite field, with that spectrum's dispersion.", "check_against_measurements": {"summary": "Against measurements on dense films and bulk glasses of oxides and oxynitrides, this method's mean error, and its root-mean-square error in a change, were: density 1% low and 5% (45 cases); Young's modulus 18% low and 21% (29 cases); index 1% high and 3% (34 cases); dielectric constant κ 3% low and 37% (76 cases); Tauc gap 13% low and 23% (31 cases, and 1 with no value). Over amorphous materials of all sorts, they were 1% high and 2% for 50 bond lengths, and 1% high and 13% for 53 coordination numbers. No formation energy or thermal conductivity was compared.", "properties": {"density": {"bar": "met", "least_change_taken_as_resolved": "12%"}, "Young's modulus": {"bar": "missed, with an error in a change of 21% (23% among films), against a bar of 11% and 64% for predicting no change", "least_change_taken_as_resolved": "26%"}, "refractive index": {"bar": "missed, with an error in a change of 4.1% among films, against a bar of 3.5% and 19% for predicting no change", "least_change_taken_as_resolved": "7%"}, "dielectric constant κ": {"bar": "missed, with an error in a change of 37% (45% among films), against a bar of 15% and 90% for predicting no change", "least_change_taken_as_resolved": "57%"}, "Tauc gap": {"bar": "missed, with an error in a change of 23%, against a bar of 9% and 39% for predicting no change", "least_change_taken_as_resolved": "26%"}, "mean bond length": {"bar": "missed, with an error in a change of 2.7% among films, against a bar of 2% and 22% for predicting no change", "least_change_taken_as_resolved": "4%"}, "mean coordination number": {"bar": "missed, with an error in a change of 13% (15% among films), against a bar of 10% and 69% for predicting no change", "least_change_taken_as_resolved": "17%"}}}, "atoms_in_the_cell": {"Al": 25, "Hf": 10, "La": 3, "O": 62}, "density_g_per_cm3": 5.282, "youngs_modulus_gpa": 125.956, "mean_coordination": 5.132, "mean_bond_length_angstrom": 1.962, "formation_energy_ev_per_atom": -3.384, "static_dielectric_constant": 11.248, "refractive_index": 1.812, "tauc_gap_ev": 5.975, "bulk_modulus_gpa": 107.865, "shear_modulus_gpa": 48.245, "electronic_dielectric_constant": 3.219, "hse06_gap_between_levels_at_gamma_ev": 5.456, "failures": [], "structure_from_the_learned_potential": {"cubic_cell_side_angstrom": 10.679, "positions_angstrom": {"Al": [[1.097, 3.146, 4.921], [2.913, 4.695, 8.384], [2.828, 5.774, 0.425], [5.645, 10.118, 2.009], [10.396, 9.518, 7.798], [0.63, 4.845, 2.314], [0.032, 4.853, 9.035], [9.675, 0.979, 4.872], [3.115, 8.665, 0.956], [5.7, 4.905, 10.21], [9.267, 4.074, 3.664], [3.289, 0.848, 0.337], [2.406, 1.848, 8.474], [7.111, 6.335, 4.878], [5.944, 2.197, 0.662], [1.013, 7.29, 9.402], [8.75, 6.67, 8.384], [8.332, 8.265, 6.259], [7.161, 5.732, 1.685], [2.396, 8.51, 4.22], [5.761, 3.308, 8.138], [3.265, 5.363, 5.554], [8.603, 3.617, 0.811], [4.887, 10.401, 8.41], [1.505, 10.665, 5.504]], "Hf": [[3.975, 2.205, 6.091], [7.863, 0.621, 7.982], [3.552, 3.506, 2.693], [4.485, 6.755, 3.313], [0.739, 2.785, 0.266], [5.556, 6.87, 7.513], [6.726, 8.125, 0.208], [0.267, 10.324, 10.568], [8.598, 0.463, 2.08], [8.537, 3.643, 6.625]], "La": [[6.519, 2.8, 3.87], [5.57, 9.713, 5.181], [9.848, 8.074, 3.056]], "O": [[8.149, 7.773, 4.616], [3.12, 9.888, 5.083], [5.67, 6.388, 0.668], [1.238, 1.221, 9.69], [7.269, 7.453, 9.104], [10.182, 3.75, 5.286], [8.042, 7.242, 1.392], [0.773, 1.422, 4.644], [7.581, 9.782, 6.628], [3.494, 5.51, 2.0], [0.888, 8.988, 9.005], [1.505, 5.877, 8.502], [4.805, 8.985, 0.601], [3.82, 3.082, 8.012], [10.655, 10.451, 6.406], [3.835, 5.123, 9.88], [0.817, 9.106, 4.405], [6.437, 0.02, 9.164], [7.228, 9.872, 1.21], [9.818, 3.666, 10.073], [5.767, 3.194, 6.281], [2.661, 2.383, 1.074], [5.531, 3.07, 9.922], [5.375, 3.374, 1.881], [2.858, 8.079, 2.567], [9.463, 10.532, 8.958], [4.013, 2.108, 4.099], [6.033, 5.08, 8.435], [2.897, 6.895, 4.76], [9.817, 9.495, 1.24], [4.307, 4.781, 4.249], [10.196, 3.559, 1.876], [2.279, 7.408, 0.004], [3.636, 0.671, 9.275], [4.878, 0.833, 1.118], [9.617, 7.997, 7.404], [7.675, 2.045, 0.988], [5.275, 8.722, 3.139], [7.398, 4.742, 0.15], [9.402, 5.009, 7.797], [7.985, 4.326, 2.449], [6.389, 6.105, 3.256], [5.056, 0.655, 6.868], [8.842, 2.166, 3.663], [8.729, 1.643, 6.255], [6.456, 0.487, 3.301], [7.547, 6.701, 6.79], [3.818, 5.75, 7.174], [10.224, 5.699, 3.328], [9.168, 10.332, 3.808], [7.476, 2.646, 8.144], [2.381, 3.842, 5.926], [1.524, 3.512, 8.932], [5.518, 7.092, 5.449], [10.089, 6.551, 9.65], [2.299, 1.199, 6.818], [1.314, 4.91, 0.69], [1.639, 3.883, 3.387], [10.257, 1.235, 0.951], [7.854, 4.658, 5.014], [4.855, 8.689, 7.905], [2.21, 10.159, 0.757]]}}, "structure_relaxed_by_dft": {"cubic_cell_side_angstrom": 10.674, "positions_angstrom": {"Al": [[1.09, 3.153, 4.933], [2.915, 4.696, 8.371], [2.82, 5.762, 0.425], [5.642, 10.117, 2.009], [10.394, 9.507, 7.785], [0.636, 4.835, 2.309], [0.031, 4.848, 9.022], [9.672, 0.979, 4.889], [3.106, 8.665, 0.943], [5.69, 4.904, 10.212], [9.265, 4.08, 3.673], [3.28, 0.851, 0.337], [2.405, 1.848, 8.469], [7.097, 6.323, 4.88], [5.933, 2.197, 0.663], [1.02, 7.286, 9.384], [8.739, 6.654, 8.381], [8.327, 8.25, 6.259], [7.157, 5.735, 1.682], [2.405, 8.506, 4.213], [5.767, 3.305, 8.145], [3.273, 5.363, 5.544], [8.603, 3.621, 0.812], [4.887, 10.396, 8.414], [1.51, 10.659, 5.492]], "Hf": [[3.988, 2.206, 6.095], [7.856, 0.612, 7.984], [3.539, 3.489, 2.691], [4.485, 6.742, 3.287], [0.732, 2.779, 0.263], [5.549, 6.867, 7.511], [6.722, 8.137, 0.212], [0.256, 10.319, 10.552], [8.594, 0.47, 2.085], [8.494, 3.637, 6.626]], "La": [[6.517, 2.823, 3.85], [5.578, 9.7, 5.169], [9.833, 8.078, 3.069]], "O": [[8.141, 7.755, 4.617], [3.129, 9.882, 5.086], [5.656, 6.392, 0.685], [1.242, 1.22, 9.684], [7.272, 7.447, 9.107], [10.165, 3.744, 5.301], [8.034, 7.251, 1.4], [0.775, 1.429, 4.644], [7.581, 9.768, 6.63], [3.466, 5.491, 2.005], [0.896, 8.983, 8.988], [1.51, 5.873, 8.485], [4.796, 8.985, 0.59], [3.826, 3.086, 8.001], [10.651, 10.453, 6.397], [3.832, 5.118, 9.874], [0.829, 9.111, 4.399], [6.44, 0.001, 9.176], [7.223, 9.878, 1.206], [9.809, 3.668, 10.067], [5.805, 3.191, 6.282], [2.654, 2.381, 1.079], [5.524, 3.068, 9.919], [5.364, 3.393, 1.869], [2.859, 8.079, 2.556], [9.46, 10.517, 8.947], [4.029, 2.116, 4.102], [6.032, 5.078, 8.435], [2.903, 6.891, 4.747], [9.818, 9.496, 1.249], [4.315, 4.774, 4.244], [10.196, 3.546, 1.881], [2.269, 7.397, 0.007], [3.643, 0.685, 9.272], [4.868, 0.838, 1.127], [9.612, 7.983, 7.4], [7.66, 2.055, 1.006], [5.275, 8.714, 3.124], [7.391, 4.746, 0.151], [9.384, 4.995, 7.792], [7.995, 4.338, 2.443], [6.386, 6.09, 3.256], [5.08, 0.66, 6.874], [8.838, 2.17, 3.67], [8.723, 1.64, 6.268], [6.454, 0.49, 3.304], [7.537, 6.686, 6.789], [3.823, 5.742, 7.164], [10.226, 5.702, 3.318], [9.158, 10.334, 3.818], [7.472, 2.632, 8.163], [2.386, 3.844, 5.924], [1.519, 3.506, 8.918], [5.514, 7.085, 5.444], [10.089, 6.543, 9.637], [2.31, 1.196, 6.81], [1.303, 4.901, 0.677], [1.637, 3.877, 3.394], [10.226, 1.237, 0.924], [7.851, 4.662, 5.002], [4.852, 8.688, 7.902], [2.202, 10.156, 0.745]]}}, "run_times": ["melt and quench on the learned potential PET-MAD-S 1.6 (with VASP's single points, to correct its pressure), 6 runs (97 to 102 atoms): 9,951 to 11,048 s each on 4 vCPUs (AMD EPYC).", "r²SCAN+rVV10 relaxation in VASP, 6 runs (97 to 102 atoms): 405 to 1,761 s each on 16 vCPUs (AMD EPYC).", "r²SCAN response to a field in VASP, 4 runs (97 to 102 atoms): 811 to 2,008 s each on 16 vCPUs (AMD EPYC, Intel Xeon).", "r²SCAN+rVV10 force constants in VASP, 4 runs (97 to 102 atoms): 764 to 1,188 s each on 16 vCPUs (AMD EPYC).", "r²SCAN+rVV10 elastic constants in VASP, 6 runs (97 to 102 atoms): 650 to 1,510 s each on 16 vCPUs (AMD EPYC, Intel Xeon).", "HSE06 levels in VASP, 4 runs (97 to 102 atoms): 213 to 300 s each on 16 vCPUs (AMD EPYC).", "r²SCAN optical spectrum in VASP, 4 runs (97 to 102 atoms): 619 to 1,079 s each on 16 vCPUs (AMD EPYC)."]}